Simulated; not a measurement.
{"material": "amorphous Ti₃₈Ba₃₁Nb₃₁ oxide", "family": "optical oxide films and glasses", "design": {"base": "Nb", "second": "Ti", "second_percent": 38, "third": "Ba", "third_percent": 31, "fourth": null, "fourth_percent": 0}, "nominal_atomic_percent": {"Ba": 10.9, "Nb": 10.9, "O": 64.85, "Ti": 13.36}, "method": "One cell of this glass, which learned potentials quenched from the melt and DFT then relaxed. One cell's values scatter about the glass's. Springs kept the hot anions from pairing. So fast a quench leaves more disorder than a real glass has, and the composition may really crystallise or unmix. VASP then calculated the cells in r²SCAN+rVV10 at one k-point, without spin. A cell counts as relaxed if no force is over 0.15 eV/Å. A learned potential proposes how the ions follow a strain or a field, and directions in which it slides are pinned. That can leave one cell's modulus a fifth too high. The moduli are Voigt's averages, an upper bound. Neighbours are counted within 1.32 times the cation's usual distance to its three nearest anions, and their means are over the cations. The mean bond length averages each kind of bond's median. The formation energy is from the elements' crystals and molecules, whose runs had their own cutoff and k-meshes, with no correction. The electrons' responses are plain r²SCAN's. The spectrum is of independent electrons on a finer mesh, with the empty bands raised by HSE06's shift. Tauc's line is fitted where α is 30,000 to 200,000 per cm, and no gap is given where it ends well below the cells' lowest transitions. The index is at 633 nm, from ε∞ in a finite field, with that spectrum's dispersion.", "check_against_measurements": {"summary": "Against measurements on dense films and bulk glasses of oxides and oxynitrides, this method's mean error, and its root-mean-square error in a change, were: density 1% low and 5% (45 cases); Young's modulus 18% low and 21% (29 cases); index 1% high and 3% (34 cases); dielectric constant κ 3% low and 37% (76 cases); Tauc gap 13% low and 23% (31 cases, and 1 with no value). Over amorphous materials of all sorts, they were 1% high and 2% for 50 bond lengths, and 1% high and 13% for 53 coordination numbers. No formation energy or thermal conductivity was compared.", "properties": {"density": {"bar": "met", "least_change_taken_as_resolved": "12%"}, "Young's modulus": {"bar": "missed, with an error in a change of 21% (23% among films), against a bar of 11% and 64% for predicting no change", "least_change_taken_as_resolved": "26%"}, "refractive index": {"bar": "missed, with an error in a change of 4.1% among films, against a bar of 3.5% and 19% for predicting no change", "least_change_taken_as_resolved": "7%"}, "dielectric constant κ": {"bar": "missed, with an error in a change of 37% (45% among films), against a bar of 15% and 90% for predicting no change", "least_change_taken_as_resolved": "57%"}, "Tauc gap": {"bar": "missed, with an error in a change of 23%, against a bar of 9% and 39% for predicting no change", "least_change_taken_as_resolved": "26%"}, "mean bond length": {"bar": "missed, with an error in a change of 2.7% among films, against a bar of 2% and 22% for predicting no change", "least_change_taken_as_resolved": "4%"}, "mean coordination number": {"bar": "missed, with an error in a change of 13% (15% among films), against a bar of 10% and 69% for predicting no change", "least_change_taken_as_resolved": "17%"}}}, "atoms_in_the_cell": {"Ba": 11, "Nb": 12, "O": 67, "Ti": 13}, "density_g_per_cm3": 4.558, "youngs_modulus_gpa": 60.612, "mean_coordination": 6.25, "mean_bond_length_angstrom": 2.299, "formation_energy_ev_per_atom": -3.192, "bulk_modulus_gpa": 54.104, "shear_modulus_gpa": 23.076, "failures": [], "structure_from_the_learned_potential": {"cubic_cell_side_angstrom": 11.736, "positions_angstrom": {"Ba": [[0.416, 5.097, 4.73], [6.559, 9.966, 8.724], [0.715, 9.002, 4.503], [11.602, 11.195, 0.104], [10.887, 6.966, 9.674], [4.478, 2.087, 3.486], [8.611, 2.181, 1.6], [3.768, 0.857, 10.776], [7.051, 6.477, 0.605], [8.475, 4.224, 6.983], [1.647, 1.269, 6.389]], "Nb": [[1.47, 7.655, 1.298], [8.586, 6.203, 3.941], [2.366, 6.563, 7.49], [2.828, 8.983, 9.904], [5.47, 6.586, 9.324], [0.328, 3.637, 8.929], [9.39, 7.978, 6.425], [3.473, 4.145, 9.609], [6.06, 10.612, 2.005], [1.089, 1.966, 2.633], [5.431, 1.27, 6.939], [9.668, 11.049, 6.842]], "O": [[6.27, 7.237, 7.681], [10.846, 8.962, 7.329], [9.079, 6.993, 2.331], [9.928, 10.036, 4.978], [8.744, 0.303, 3.434], [4.401, 5.588, 10.679], [9.295, 6.663, 7.643], [10.232, 7.247, 4.894], [1.463, 10.428, 9.609], [4.2, 2.728, 6.376], [0.675, 2.531, 4.344], [8.206, 2.661, 9.263], [6.043, 11.709, 3.715], [9.151, 0.826, 5.957], [4.047, 0.168, 5.857], [5.068, 3.006, 9.766], [1.943, 0.702, 1.139], [11.13, 4.486, 10.19], [2.779, 8.411, 11.642], [11.335, 4.099, 7.335], [5.354, 9.121, 5.999], [1.863, 10.098, 6.651], [1.114, 7.105, 6.309], [8.346, 9.535, 6.944], [9.537, 0.904, 11.186], [5.818, 5.295, 5.544], [7.436, 9.589, 3.143], [3.053, 3.531, 11.447], [4.176, 10.171, 9.856], [5.374, 0.641, 8.617], [7.058, 5.405, 3.093], [5.442, 8.877, 1.439], [7.107, 11.408, 0.838], [1.957, 5.93, 0.845], [2.174, 3.483, 2.189], [1.823, 5.321, 9.06], [4.404, 11.597, 1.482], [7.222, 3.739, 0.057], [3.77, 4.575, 4.279], [2.522, 7.734, 2.944], [6.96, 5.271, 9.473], [4.077, 9.94, 3.526], [10.111, 9.788, 1.919], [0.062, 8.333, 0.08], [4.384, 5.032, 8.125], [7.723, 7.211, 5.372], [1.557, 9.831, 1.896], [7.133, 2.401, 3.892], [2.303, 4.795, 6.55], [6.134, 7.894, 10.347], [11.212, 1.896, 9.114], [9.264, 7.692, 11.559], [11.691, 7.273, 2.371], [2.227, 2.756, 8.992], [2.09, 0.435, 3.647], [4.879, 4.026, 1.985], [4.431, 6.341, 1.892], [6.506, 11.555, 6.093], [11.222, 1.767, 1.847], [3.874, 6.795, 6.292], [6.933, 2.233, 6.512], [1.385, 8.109, 8.663], [3.746, 7.586, 8.826], [5.29, 7.3, 3.994], [9.448, 4.701, 4.451], [11.44, 11.439, 7.32], [8.973, 11.537, 8.596]], "Ti": [[5.067, 10.619, 5.074], [3.302, 4.599, 1.14], [4.112, 4.591, 6.122], [6.833, 3.575, 10.128], [2.716, 11.131, 2.255], [5.201, 5.384, 3.387], [0.747, 9.835, 7.901], [7.556, 0.995, 4.776], [9.486, 1.347, 9.535], [10.245, 8.058, 1.227], [9.059, 10.283, 3.362], [5.691, 7.245, 5.959], [4.321, 8.076, 2.711]]}}, "structure_relaxed_by_dft": {"cubic_cell_side_angstrom": 11.632, "positions_angstrom": {"Ba": [[0.88, 5.189, 4.224], [6.67, 10.158, 9.283], [0.568, 9.061, 4.43], [11.472, 11.209, 0.024], [10.653, 6.794, 9.515], [4.481, 2.004, 3.567], [8.664, 2.678, 1.726], [3.694, 0.925, 10.776], [6.82, 6.328, 0.473], [8.778, 3.737, 6.584], [1.679, 1.363, 6.498]], "Nb": [[1.361, 7.49, 1.318], [8.715, 6.19, 3.701], [2.293, 6.51, 7.363], [2.752, 8.828, 9.824], [5.493, 6.597, 9.047], [0.457, 3.478, 9.182], [9.056, 7.919, 6.275], [3.568, 4.191, 9.564], [5.909, 10.411, 1.754], [1.015, 1.817, 2.743], [5.443, 1.383, 7.036], [9.549, 10.948, 6.892]], "O": [[6.379, 7.197, 7.476], [10.711, 9.023, 6.942], [9.031, 6.718, 1.945], [9.336, 10.06, 4.912], [8.615, 0.392, 3.069], [4.435, 5.634, 10.505], [9.288, 6.487, 7.32], [10.048, 7.366, 4.678], [1.383, 10.25, 9.539], [4.229, 2.737, 6.24], [0.62, 2.525, 4.4], [8.661, 2.943, 9.22], [6.125, 11.409, 3.639], [9.093, 0.894, 5.909], [4.035, 0.246, 5.683], [5.058, 2.997, 9.708], [1.877, 0.622, 1.179], [11.195, 4.493, 10.375], [2.587, 7.918, 11.408], [11.31, 3.607, 7.559], [5.407, 9.084, 5.89], [1.858, 10.031, 6.601], [1.116, 7.053, 6.105], [8.273, 9.432, 7.228], [9.197, 0.974, 11.282], [5.771, 5.249, 5.367], [7.449, 9.397, 2.568], [3.032, 3.613, 11.417], [4.074, 10.004, 10.118], [4.908, 0.484, 8.483], [7.099, 5.312, 3.042], [5.051, 8.8, 1.297], [6.63, 11.046, 0.272], [1.783, 5.669, 1.262], [2.268, 3.206, 2.317], [1.841, 5.251, 8.958], [4.341, 11.63, 1.65], [7.187, 3.636, 11.479], [3.676, 4.607, 4.181], [2.381, 7.543, 3.077], [6.935, 5.295, 9.366], [3.95, 9.823, 3.537], [10.202, 9.764, 1.932], [11.593, 8.09, 0.001], [4.389, 5.021, 7.982], [7.62, 7.195, 5.108], [1.674, 9.572, 1.723], [7.08, 2.364, 4.44], [2.259, 4.738, 6.445], [6.07, 7.862, 10.177], [11.39, 1.697, 9.702], [8.993, 8.02, 11.286], [11.471, 7.319, 2.376], [2.322, 2.683, 9.043], [1.802, 0.194, 3.678], [4.956, 3.926, 2.028], [4.329, 6.226, 1.875], [6.54, 0.042, 6.12], [11.083, 1.758, 1.857], [3.853, 6.749, 6.157], [6.676, 2.583, 7.638], [1.254, 7.963, 8.517], [3.706, 7.585, 8.615], [5.303, 7.273, 3.858], [9.614, 4.667, 4.076], [11.31, 11.411, 7.355], [8.922, 11.616, 8.584]], "Ti": [[5.007, 10.568, 4.982], [3.27, 4.473, 1.32], [4.083, 4.59, 6.018], [6.927, 3.521, 9.769], [2.656, 10.962, 2.263], [5.245, 5.322, 3.373], [0.695, 9.726, 7.79], [7.624, 0.759, 4.673], [9.544, 1.436, 9.667], [10.042, 8.084, 1.051], [8.918, 10.249, 3.133], [5.636, 7.24, 5.804], [4.118, 7.956, 2.711]]}}, "run_times": ["melt and quench on the learned potential PET-MAD-S 1.6 (with VASP's single points, to correct its pressure), 6 runs (96 to 103 atoms): 4,205 to 12,384 s each on 4 vCPUs (AMD EPYC, Intel Xeon).", "r²SCAN+rVV10 relaxation in VASP, 6 runs (96 to 103 atoms): 880 to 5,901 s each on 16 vCPUs (AMD EPYC, Intel Xeon).", "r²SCAN response to a field in VASP, 4 runs (96 to 103 atoms): 2,059 to 3,053 s each on 16 vCPUs (AMD EPYC, Intel Xeon).", "r²SCAN+rVV10 force constants in VASP, 4 runs (96 to 103 atoms): 1,204 to 1,757 s each on 16 vCPUs (AMD EPYC).", "r²SCAN+rVV10 elastic constants in VASP, 6 runs (96 to 103 atoms): 916 to 2,498 s each on 16 vCPUs (AMD EPYC, Intel Xeon).", "HSE06 levels in VASP, 4 runs (96 to 103 atoms): 322 to 559 s each on 16 vCPUs (AMD EPYC, Intel Xeon).", "r²SCAN optical spectrum in VASP, 4 runs (96 to 103 atoms): 813 to 975 s each on 16 vCPUs (AMD EPYC, Intel Xeon).", "r²SCAN response to a field in VASP (again, by damped steps, as the Born charges had missed their sum rule) (103 atoms): 2,723 s on 16 vCPUs (Intel Xeon)."]}